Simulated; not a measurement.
{"formula": "Mg6Cu2Al", "space_group": "Immm", "property": "Bader charges", "method": {"name": "r²SCAN, with Bader's analysis of the density", "program": "our DFT code", "known_error": "In our tests on over 100 crystals, our DFT code's and VASP's mean charges of an element differed by 0.01 e in the median, and by about 0.3 e at most, in perchlorates, where our DFT code's match a calculation with all the electrons."}, "notes": ["Sites are numbered by element in the order of the structure's list, and are given only where an element's atoms differ by 0.05 e or more.", "A Bader charge is not an oxidation state: in a salt it's usually smaller, and in an alloy it also counts how the atoms share the space.", "Our own script averages the atoms' charges, and gives any maximum of the density on a bond between two like atoms of a non-metal or metalloid to those atoms.", "Electrons between the atoms, as in an electride, count as an atom's unless the density has a maximum there."], "values": {"mean_charges_e": {"Mg": 1.39, "Cu": -2.86, "Al": -2.59}, "charges_of_unlike_sites_e": {"Mg1": 1.36, "Mg2": 1.36, "Mg3": 1.44, "Cu1": -2.89, "Cu2": -2.84, "Al1": -1.29, "Al2": -3.89}, "mean_basin_volumes_Å3": {"Mg": 8.4, "Cu": 37.5, "Al": 45.6}}, "structure": {"cell": {"a": 8.14, "b": 8.713, "c": 9.658}, "sites": [["Mg", "8l", 0, 0.193, 0.1661], ["Mg", "8m", 0.3033, 0, 0.2498], ["Mg", "8n", 0.3122, 0.2887, 0], ["Cu", "4e", 0.1788, 0, 0], ["Cu", "4i", 0, 0, 0.3749], ["Al", "2b", 0, 0.5, 0.5], ["Al", "2d", 0.5, 0, 0.5]], "relaxed_in": "r²SCAN", "starting_structure": "a calculated one from the Alexandria database"}, "ground_state": {"method": "r²SCAN", "program": "our DFT code", "energy_above_hull_meV_per_atom": 82, "magnetic_order": "none"}, "run_times": {"this_property": ["Our DFT code, r²SCAN single point with Bader charges (18 atoms, 288 k-points): 21 s on 16 vCPUs (AMD EPYC)."]}}